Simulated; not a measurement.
{"material": "amorphous GeO₂", "defect": "H in place of O", "method": "These results are calculated by density functional theory, in the hybrid HSE06 unless a key names another functional. The film is modelled by 6 periodic cells, with no surface, which were chosen from 11 for a low energy and a wide gap. First the learned potential PET-MAD-S 1.6 quenched them from the melt at about 60 K/ps, with springs to keep hot anions from pairing. r²SCAN then aged each by keeping whichever of over 100 local disturbances lowered it, and r²SCAN+rVV10 relaxed it to zero stress. Plain r²SCAN then relaxed its atoms once more. Each site is a random O atom of a cell. The film only relaxes about the defect, and isn't melted or annealed with it, so an impurity that was there during growth may be bonded otherwise. Our plane-wave PAW DFT code relaxed each charge at fixed volume and spin, first in r²SCAN (500 eV) from distorted starts and from the neighbouring charges' structures, and then in HSE06 (450 eV) from the best of those, at the k-point (¼, ¼, ¼), with Γ too for the band edges. Spin–orbit coupling and zero-point motion are left out. Charged cells have Kumagai and Oba's correction, and vertical levels that of Gake et al., both in our own code, with the film's dielectric constants from perturbation theory in r²SCAN, at Γ in one to three of its cells.", "known_error": "In our tests, mostly on vacancies, H and main-group guests in oxides and nitrides, a site's thermodynamic level in HSE06 moved by 0.05 eV in VASP at the same structures (root mean square), by 0.2 in a cell four times as large, and by 0.2 with 60% more starts, which moved a mean of six sites by 0.1. Most hardly moved, and a few by 1 eV or more. Those starts moved HSE06's vertical levels by 0.4 eV, and formation energies in both HSE06 and r²SCAN by 0.2, apart from two sites in Si₃N₄. Where we compared them, HSE06's gaps of such cells lay from about 1.5 eV under measured ones (SiO₂ and AlN) to about 1 over (Nb₂O₅), so whether a level near an edge is in a real film's gap isn't settled.", "check_against_measurements": "In HSE06, eleven vertical levels in amorphous oxides were 0.9 eV from measured absorption, photoemission and detrapping energies (root mean square), which misses our bar of 0.6, though an absorption also has the attraction that these leave out. The error in a change was 1.2 eV, against 2.1 for predicting none. HSE06's thermodynamic levels in two silicate glasses failed against redox potentials in melts: under 80% of pairs were in order, and changes were worse than predicting none. A melt compensates each charge and these cells don't, and the errors follow the defect's charge, by about 1 eV for each unit.", "definitions": "A level is the Fermi level at which two relaxed charges are equal in energy, whatever barrier lies between them. A vertical level keeps the atoms of its first charge, and has no attraction between electron and hole. Each method's edges are its own highest filled and lowest empty levels of the same cell with nothing added. They can be tail states, and they and the film's own traps can lie on the miscoordinated atoms that a fast quench leaves. U is the level at which a charge gains an electron less that at which it loses one. It is given only at sites where every carrier is on or beside the defect, so its mean needn't be the difference of the mean levels. A carrier counts as spread if under about half of it lies in a sphere of 15 atoms' volume. So small a cell can't hold a shallow, hydrogen-like state. A state with no unpaired electron is spin-restricted. Each method has its own state of each charge, which is the lowest that it found, except that one with a spread carrier has to be 0.7 eV lower to count, and one with a carrier trapped elsewhere 0.5 eV. Charges that weren't tried can be lower, as the film itself can trap further carriers. A bond is any contact within 0.45 Å of the covalent radii's sum that no third atom bridges at over 80°. Formation energies have the Fermi level at the method's own valence edge, and exchange atoms with H₂ molecules and O₂ molecules. They leave out what the glass itself gained, where undoing the defect shows a gain. An atom's spin or share is that in its Voronoi cell.", "charges_tried": ["+1", "0", "−1"], "site": "1 of 6", "place_angstrom": [10.75, 7.72, 3.42], "bonds_of_the_O_that_was_there_in_r2scan": "Ge at 1.74, Ge at 1.75 Å", "the_host_cells_atoms_by_number_of_bonds_in_r2scan": {"Ge": {"4": 36}, "O": {"2": 72}}, "structure_before_relaxing_made_from_the_r2scan_host": {"lattice_angstrom": [[11.444, -0.068, -0.373], [-0.068, 12.42, 0.459], [-0.373, 0.459, 12.699]], "positions_angstrom": {"Ge1": [3.76, 1.46, 8.54], "Ge2": [0.64, 10.19, 10.14], "Ge3": [9.76, 11.11, 5.65], "Ge4": [7.08, 12.01, 9.67], "Ge5": [5.91, 4.74, 8.58], "Ge6": [6.96, 0.12, 1.42], "Ge7": [3.32, 8.8, 7.38], "Ge8": [0.88, 7.41, 3.14], "Ge9": [10.49, 8.45, 7.55], "Ge10": [5.76, 1.45, 11.22], "Ge11": [6.03, 5.96, 5.7], "Ge12": [4.54, 4.21, 11.34], "Ge13": [0.27, 11.69, 3.42], "Ge14": [8.16, 3.76, 5.12], "Ge15": [1.44, 3.83, 12.11], "Ge16": [4.86, 7.42, 12.42], "Ge17": [2.68, 9.98, 2.54], "Ge18": [5.54, 9.24, 9.69], "Ge19": [11.09, 4.19, 6.23], "Ge20": [-0.17, 1.21, 6.78], "Ge21": [9.24, 10.26, 10.93], "Ge22": [9.39, 7.96, 2.38], "Ge23": [6.57, 2.08, 7.36], "Ge24": [7.41, 10.18, 3.67], "Ge25": [11.04, 1.77, 0.88], "Ge26": [1.26, 6.89, 6.11], "Ge27": [7.54, 7.35, 8.1], "Ge28": [8.21, 2.91, 2.11], "Ge29": [0.89, 6.27, 0.23], "Ge30": [9.81, 11.58, 0.73], "Ge31": [2.2, 9.34, 12.5], "Ge32": [4.9, 8.51, 4.62], "Ge33": [7.41, 5.89, 1.35], "Ge34": [0.74, 2.91, 9.08], "Ge35": [9.13, 7.42, 12.09], "Ge36": [1.94, 11.64, 7.79], "O37": [2.0, 11.35, 3.38], "O38": [0.73, 11.54, 9.04], "O39": [8.85, 8.56, 10.79], "O40": [8.56, 11.0, 12.35], "O41": [9.99, 7.98, 0.74], "O42": [-0.13, 2.69, 5.87], "O43": [2.2, 10.05, 10.9], "O44": [10.34, 1.03, 12.32], "O45": [4.0, 8.82, 8.98], "O46": [7.2, 0.84, 10.44], "O47": [-0.19, 7.68, 6.62], "O48": [9.27, 7.39, 8.2], "O49": [3.12, 3.36, 11.92], "O50": [4.82, 2.18, 7.36], "O51": [8.93, 3.19, 3.67], "O52": [0.53, 3.16, 10.78], "O53": [8.59, 9.48, 2.59], "O54": [8.43, 6.52, 2.62], "O55": [9.79, 12.65, 6.44], "O56": [5.65, 8.4, 11.22], "O57": [6.99, 0.42, 7.7], "O58": [0.75, 5.27, 5.72], "O59": [0.22, 4.37, 8.26], "O60": [11.0, 10.74, 1.7], "O61": [6.97, 1.68, 2.2], "O62": [11.59, 8.7, 8.89], "O63": [5.23, 5.09, 7.0], "O64": [6.9, 4.88, 4.66], "O65": [10.4, 6.26, 11.86], "O66": [4.81, 5.71, 12.12], "O67": [1.22, 12.79, 6.71], "O68": [9.61, 2.77, 1.06], "O69": [6.83, 8.86, 8.59], "O70": [6.88, 6.09, 9.13], "O71": [2.57, 7.23, 7.22], "O72": [4.83, 6.77, 4.71], "O73": [4.55, 9.16, 6.2], "O74": [8.69, -0.15, 1.33], "O75": [0.0, 0.98, 2.76], "O76": [1.9, 7.39, 4.55], "O77": [6.58, 8.83, 4.34], "O78": [4.05, 9.3, 3.34], "O79": [2.1, 10.03, 7.13], "O80": [0.99, 2.8, 0.84], "O81": [7.37, 2.39, 5.86], "O82": [7.71, 6.5, 12.42], "O83": [2.35, 2.47, 8.58], "O84": [0.73, 8.37, 12.38], "O85": [6.99, 3.35, 8.51], "O86": [9.37, 4.56, 6.12], "O87": [4.39, 1.25, 10.16], "O88": [9.79, 9.9, 6.9], "O89": [6.29, 11.24, 2.87], "O90": [8.56, 11.1, 9.56], "O91": [7.15, 7.08, 6.42], "O92": [11.1, 10.93, 4.53], "O93": [5.89, 3.14, 11.66], "O94": [1.48, 8.75, 2.23], "O95": [4.52, 4.48, 9.6], "O96": [3.01, 10.24, 0.84], "O97": [10.94, 10.61, 10.99], "O98": [3.29, 8.02, 12.79], "O99": [8.21, 11.12, 4.89], "O100": [0.92, 6.08, 1.99], "O101": [5.96, 0.07, 0.0], "O102": [3.44, 12.25, 8.41], "O103": [5.73, 10.94, 10.03], "O104": [7.15, 4.21, 1.62], "O105": [1.58, 5.57, 12.19], "O106": [-0.32, 1.65, 8.48], "O107": [6.05, 6.98, 1.27], "H108": [10.75, 7.72, 3.42]}}, "gap_in_hse06_ev": 5.41, "gap_in_r2scan_ev": 4.13, "levels": [{"charges": "+1/0", "above_valence_edge_in_hse06_ev": 4.47, "below_conduction_edge_in_hse06_ev": 0.94, "above_valence_edge_in_r2scan_ev": 3.44, "notes_on_hse06": ["Here the spin changes on the atoms beside the H, and hardly on the H itself."]}, {"charges": "0/−1", "above_valence_edge_in_hse06_ev": 4.0, "below_conduction_edge_in_hse06_ev": 1.41, "above_valence_edge_in_r2scan_ev": 3.06, "notes_on_hse06": ["Here the spin changes on the atoms beside the H, and hardly on the H itself."]}, {"charges": "+1/−1", "above_valence_edge_in_hse06_ev": 4.23, "below_conduction_edge_in_hse06_ev": 1.17, "above_valence_edge_in_r2scan_ev": 3.25}], "vertical_levels": [{"from_charge": "0", "to_charge": "+1", "above_valence_edge_in_hse06_ev": 1.17, "below_conduction_edge_in_hse06_ev": 4.24}, {"from_charge": "0", "to_charge": "−1", "above_valence_edge_in_hse06_ev": 5.38, "below_conduction_edge_in_hse06_ev": 0.03}, {"from_charge": "−1", "to_charge": "0", "above_valence_edge_in_hse06_ev": 2.62, "below_conduction_edge_in_hse06_ev": 2.78}], "u_by_charge_in_hse06_ev": {"0": -0.48}, "states_in_hse06": [{"charge": "+1", "unpaired_electrons": 0, "lowest_of_the_charges_tried_at_fermi_levels": "below 4.23 eV", "formation_energy_in_hse06_ev": -0.64, "formation_energy_in_r2scan_ev": 0.4, "correction_included_in_hse06_ev": 0.25, "bonds_of_the_added_H": "O at 0.99 Å", "shortest_new_or_shortened_unbridged_contacts_between_the_films_cations": ["Ge22–Ge33 at 2.45 Å"], "unpaired_electrons_tried_in_either_method": [0], "starts": {"HSE06": 1, "r²SCAN": 12}, "largest_force_ev_per_angstrom": 0.03, "relaxed_positions_of_atoms_that_moved_over_0.15_angstrom": {"Ge8": [0.8, 7.28, 3.1], "Ge17": [2.49, 9.9, 2.56], "Ge19": [11.03, 4.14, 6.4], "Ge22": [9.03, 7.78, 2.29], "Ge33": [7.5, 6.08, 1.43], "O41": [10.02, 7.87, 0.85], "O43": [2.2, 9.91, 10.82], "O47": [-0.23, 7.78, 6.39], "O52": [0.59, 3.01, 10.87], "O53": [8.69, 9.41, 2.75], "O54": [10.5, 7.29, 3.4], "O58": [0.71, 5.24, 5.93], "O59": [0.13, 4.28, 8.43], "O62": [11.62, 8.67, 8.73], "O64": [7.03, 5.0, 4.67], "O76": [1.79, 7.2, 4.51], "O77": [6.49, 8.8, 4.12], "O78": [3.84, 9.1, 3.27], "O94": [1.12, 8.82, 2.45], "O96": [2.82, 10.13, 0.86], "O104": [7.33, 4.42, 1.84], "H108": [10.51, 7.53, 4.37]}}, {"charge": "0", "unpaired_electrons": 1, "carriers": "on or beside the defect", "formation_energy_in_hse06_ev": 3.83, "formation_energy_in_r2scan_ev": 3.84, "bonds_of_the_added_H": "Ge at 1.51 Å", "atoms_with_most_spin": [{"atom": "Ge8", "spin": 0.54, "from_the_added_atom_angstrom": 2.8, "bonds": "O at 1.75, O at 1.77, O at 1.78 Å"}, {"atom": "O100", "spin": 0.14, "from_the_added_atom_angstrom": 4.4, "bonds": "Ge at 1.76, Ge at 1.77 Å"}, {"atom": "O76", "spin": 0.13, "from_the_added_atom_angstrom": 3.5, "bonds": "Ge at 1.75, Ge at 1.78 Å"}], "unpaired_electrons_tried_in_either_method": [1], "starts": {"HSE06": 2, "r²SCAN": 22}, "largest_force_ev_per_angstrom": 0.024, "relaxed_positions_of_atoms_that_moved_over_0.15_angstrom": {"Ge6": [6.82, 0.29, 1.41], "Ge8": [0.96, 7.1, 3.16], "Ge17": [2.51, 9.85, 2.59], "Ge22": [9.28, 8.28, 2.54], "Ge24": [7.24, 10.36, 3.6], "Ge33": [7.44, 6.07, 1.51], "Ge35": [9.24, 7.54, 12.33], "O39": [9.04, 8.58, 10.94], "O41": [10.09, 8.07, 1.0], "O47": [-0.16, 7.88, 6.46], "O52": [0.64, 2.94, 10.81], "O53": [8.13, 9.59, 2.31], "O54": [8.41, 6.76, 2.78], "O58": [0.62, 5.3, 5.85], "O60": [10.77, 10.8, 1.83], "O61": [6.91, 1.87, 2.11], "O65": [10.4, 6.25, 12.2], "O71": [2.46, 7.2, 7.35], "O73": [4.5, 9.02, 6.26], "O74": [8.53, -0.01, 1.25], "O76": [1.98, 7.22, 4.61], "O77": [6.48, 9.09, 4.47], "O82": [7.74, 6.74, 12.6], "O88": [9.64, 9.89, 6.8], "O89": [6.11, 11.51, 2.95], "O94": [1.18, 8.73, 2.56], "O96": [2.89, 10.04, 0.89], "O98": [3.29, 7.93, 12.59], "O99": [8.27, 11.23, 4.68], "O100": [1.51, 6.0, 1.88], "O101": [5.83, 0.16, -0.02], "O104": [7.27, 4.38, 1.71], "O105": [1.5, 5.51, 11.92], "H108": [10.19, 8.5, 3.72]}}, {"charge": "−1", "unpaired_electrons": 0, "carriers": "on or beside the defect", "lowest_of_the_charges_tried_at_fermi_levels": "above 4.23 eV", "formation_energy_in_hse06_ev": 7.82, "formation_energy_in_r2scan_ev": 6.9, "correction_included_in_hse06_ev": 0.34, "bonds_of_the_added_H": "Ge at 1.50 Å", "other_minima": [{"uncorrected_energy_over_this_in_hse06_ev": 0.26, "unpaired_electrons": 0}], "unpaired_electrons_tried_in_either_method": [0, 2], "starts": {"HSE06": 2, "r²SCAN": 22}, "largest_force_ev_per_angstrom": 0.036, "relaxed_positions_of_atoms_that_moved_over_0.15_angstrom": {"Ge6": [6.8, 0.31, 1.41], "Ge7": [3.29, 8.69, 7.48], "Ge8": [0.75, 6.94, 3.23], "Ge17": [2.41, 9.72, 2.63], "Ge19": [11.05, 4.14, 6.36], "Ge22": [9.27, 8.34, 2.52], "Ge24": [7.2, 10.36, 3.61], "Ge29": [1.06, 6.2, 0.26], "Ge30": [9.67, 11.68, 0.75], "Ge33": [7.45, 6.1, 1.49], "Ge35": [9.26, 7.56, 12.35], "O37": [1.91, 11.31, 3.23], "O39": [9.06, 8.57, 10.92], "O41": [10.0, 8.21, 0.94], "O52": [0.67, 2.86, 10.84], "O53": [8.05, 9.61, 2.29], "O54": [8.39, 6.82, 2.76], "O58": [0.77, 5.21, 5.96], "O59": [0.08, 4.24, 8.43], "O60": [10.69, 10.8, 1.85], "O61": [6.89, 1.9, 2.09], "O65": [10.42, 6.27, 12.32], "O66": [5.0, 5.73, 12.02], "O71": [2.4, 7.2, 7.43], "O72": [4.99, 6.75, 4.54], "O73": [4.53, 8.86, 6.31], "O74": [8.5, 0.04, 1.2], "O76": [2.03, 7.22, 4.63], "O77": [6.42, 9.12, 4.5], "O78": [3.9, 9.3, 3.43], "O82": [7.76, 6.75, 12.59], "O88": [9.66, 9.83, 6.78], "O89": [6.1, 11.56, 2.99], "O94": [1.08, 8.67, 2.66], "O96": [2.88, 9.94, 0.94], "O98": [3.3, 7.9, 12.43], "O99": [8.27, 11.21, 4.69], "O100": [1.7, 6.09, 1.84], "O101": [5.8, 0.17, -0.01], "O104": [7.28, 4.41, 1.72], "O105": [1.42, 5.49, 11.87], "H108": [10.11, 8.63, 3.73]}}]}